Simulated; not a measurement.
{"formula": "AgCuHgSnTe4", "space_group": "I-4", "property": "Seebeck coefficient against doping and temperature", "of": {"carriers": "electrons"}, "method": {"name": "Boltzmann equation at a constant relaxation time, on HSE06's bands with spin–orbit coupling, as our own script fitted them to its levels and r²SCAN's", "program": "The DFT code and BoltzTraP2 26.3.1", "known_error": "In our tests on five undoped semimetals at 300 K, it had the wrong sign in two, and missed the measured coefficients by 8 to 79 μV/K, while it gave another, Fe₂VAl, a false gap of about 1 eV. In later tests with the DFT code on ScAs and WSi₂, whose bands overlap by over 1 eV, it had the right signs, and missed their small coefficients by up to 7 μV/K. Our only test on a doped crystal whose bands overlap by over 0.1 eV in r²SCAN was Cu₃SbSe₄, which is really a semiconductor, and there it missed measured coefficients by up to 370 μV/K."}, "notes": ["BoltzTraP2 interpolated the bands from 259 k-points that symmetry leaves distinct, and misses further points near the edges by about 3 meV.", "The undoped values hang on the gap, and the coefficient above all on the assumption that electrons and holes have the same relaxation time.", "Each mass is that of one parabolic band with as many electrons and the same conductivity or Seebeck coefficient. Those are of the electrons alone, and count the undoped crystal's own among them.", "The values without an axis are for grains of all orientations side by side.", "While one sign of carrier conducts, the coefficient depends on how the relaxation time changes with energy, and not on its length. The second set of values has scattering in proportion to the density of states, which in doped crystals missed measurements by more, nearly always falling short, and sometimes had the wrong sign.", "Doping only moves the Fermi level in the static crystal's bands, which is crude at 10²¹ per cm³. Phonon drag and polarons are left out, and whether the crystal can be so doped or so heated isn't calculated.", "The remaining notes are on the crystal's structure and ground state.", "r²SCAN+rVV10 puts Cu's and Ag's filled d levels too high, so such a compound's gap is typically 0.6 to 1.1 eV too narrow, and can close."], "caution": "Some of these results are doubtful; see the notes after them.", "values": {"net_doping_per_cm3": [1e+18, 1e+19, 1e+20, 1e+21], "seebeck_coefficient_microvolt_per_K": {"300 K": [-173, -119, -44, null], "600 K": [-148, -186, -85, null], "900 K": [-105, -154, -120, null]}, "seebeck_coefficient_with_scattering_by_density_of_states_microvolt_per_K": {"300 K": [-55, 36, -15, null], "600 K": [-82, -22, -23, null], "900 K": [-74, -57, -27, null]}, "seebeck_coefficient_by_axis_microvolt_per_K": {"a": {"300 K": [-175, -121, -45, null], "600 K": [-156, -190, -87, null], "900 K": [-115, -161, -123, null]}, "c": {"300 K": [-170, -113, -43, null], "600 K": [-132, -178, -82, null], "900 K": [-84, -138, -112, null]}}, "conductivity_over_relaxation_time_1e18_per_ohm_m_s": {"300 K": [0.41, 2.2, 14, null], "600 K": [0.89, 2.1, 14, null], "900 K": [2.3, 2.9, 13, null]}, "conductivity_over_relaxation_time_by_axis_1e18_per_ohm_m_s": {"a": {"300 K": [0.4, 2.2, 15, null], "600 K": [0.88, 2.1, 14, null], "900 K": [2.3, 3.0, 13, null]}, "c": {"300 K": [0.42, 2.2, 13, null], "600 K": [0.9, 2.0, 13, null], "900 K": [2.3, 2.8, 11, null]}}, "undoped_seebeck_coefficient_microvolt_per_K": {"300 K": -165, "600 K": -122, "900 K": -97}, "undoped_seebeck_coefficient_with_scattering_by_density_of_states_microvolt_per_K": {"300 K": -171, "600 K": -92, "900 K": -75}, "undoped_seebeck_coefficient_by_axis_microvolt_per_K": {"a": {"300 K": -170, "600 K": -131, "900 K": -107}, "c": {"300 K": -155, "600 K": -105, "900 K": -76}}, "undoped_conductivity_over_relaxation_time_1e18_per_ohm_m_s": {"300 K": 0.12, "600 K": 0.81, "900 K": 2.3}, "undoped_conductivity_over_relaxation_time_by_axis_1e18_per_ohm_m_s": {"a": {"300 K": 0.11, "600 K": 0.81, "900 K": 2.3}, "c": {"300 K": 0.12, "600 K": 0.83, "900 K": 2.2}}, "undoped_carriers_of_each_sign_per_cm3": {"300 K": 2.1e+17, "600 K": 2.8e+18, "900 K": 1e+19}, "fermi_level_above_the_conduction_band_bottom_eV": {"300 K": [0.05, 0.14, 0.32, null], "600 K": [0.03, 0.1, 0.31, null], "900 K": [0.04, 0.08, 0.28, null]}, "conductivity_mass_in_electron_masses": {"300 K": [0.071, 0.13, 0.2, null], "600 K": [0.13, 0.15, 0.21, null], "900 K": [0.17, 0.18, 0.23, null]}, "seebeck_mass_in_electron_masses": {"300 K": [0.08, 0.21, 0.32, null], "600 K": [0.19, 0.23, 0.32, null], "900 K": [0.27, 0.28, 0.33, null]}, "highest_power_factor_over_relaxation_time_1e10_W_per_m_K2_s": {"300 K": 3.5, "600 K": 11, "900 K": 18}, "doping_at_that_power_factor_per_cm3": {"300 K": 3e+19, "600 K": 5e+19, "900 K": 9e+19}, "seebeck_coefficient_at_that_power_factor_microvolt_per_K": {"300 K": -87, "600 K": -117, "900 K": -124}, "with_a_coefficient_of_at_least_100_microvolt_per_K": {"highest_power_factor_over_relaxation_time_1e10_W_per_m_K2_s": {"300 K": 3.4}, "doping_at_that_power_factor_per_cm3": {"300 K": 2e+19}, "seebeck_coefficient_at_that_power_factor_microvolt_per_K": {"300 K": -101}}, "gap_of_these_bands_eV": 0.11}, "structure": {"cell": {"a": 6.367, "c": 12.411}, "sites": [["Ag", "2a", 0, 0, 0], ["Cu", "2b", 0, 0, 0.5], ["Hg", "2c", 0, 0.5, 0.25], ["Sn", "2d", 0, 0.5, 0.75], ["Te", "8g", 0.2331, 0.2397, 0.6133]], "relaxed_in": "r²SCAN+rVV10", "starting_structure": "a calculated one from the Open Quantum Materials Database"}, "ground_state": {"method": "r²SCAN+rVV10", "program": "dft", "energy_above_hull_meV_per_atom": 10, "magnetic_order": "none"}, "notes_on_the_results": {"notes": ["The bands are r²SCAN's, corrected by a fit to HSE06's own levels at 47 k-points. Near the edges the fit misses a point that is left out of it by about 14 meV, on average.", "The bands have a gap of 0.11 eV, against an overlap of 0.20 eV in r²SCAN with spin–orbit coupling. A narrow gap or an overlap can change much with the method, and these results with it. HSE06 was made self-consistent on a thin k-mesh, which can widen a narrow gap by about 0.05 eV.", "Within 0.3 eV of their bottom, the conduction bands have minima at Γ (one valley) and at the zone-boundary point k = (0.5, 0.5, 0) (2 valleys, 0.11 eV higher). Here k is in the reciprocal axes of the conventional cell. Near the valence band's top the fit misses one of HSE06's own levels by 31 meV. Valleys with a barrier of under 15 meV between them count as one.", "If the real crystal has a gap, even HSE06 may leave it too narrow or closed, since the structure was relaxed without one, which can move the bonds that set it.", "The undoped crystal's own electrons and holes change the coefficient by 10 μV/K or more up to 10¹⁹ per cm³ at 600 K and up to 10¹⁹ at 900 K, and the second set's often at heavier doping and lower temperature too. Those values hang on the gap, and on giving electrons and holes the same relaxation time.", "A null Seebeck coefficient at one doping is where the Fermi level would lie over 0.5 eV beyond the gap, which wasn't calculated.", "The highest power factor is sought among the dopings of 10¹⁷ to 10²¹ per cm³ that give the coefficient the carriers' own sign, and leave the Fermi level within 0.5 eV of the gap. At 300 K its coefficient is under 100 μV/K in size, so the carriers' own conduction of heat would leave a poor thermoelectric."]}, "run_times": {"this_property": ["r²SCAN single point, 2 runs (8 atoms): 12 s (36 k-points) and 45 s (432 k-points) on 4 vCPUs (AMD EPYC).", "r²SCAN single point with band energies, 2 runs (8 atoms, 200 k-points): 17 s (bands at 144 k-points) and 32 s (bands at 476 k-points) on 16 vCPUs (AMD EPYC).", "r²SCAN single point with band energies (8 atoms, 200 k-points, bands at 8 k-points): 38 s on 4 vCPUs (Intel Xeon).", "r²SCAN+SOC single point with band energies, 12 runs (8 atoms, 200 k-points): from 27 s (bands at 4 k-points) to 66 s (bands at 87 k-points) on 16 vCPUs (AMD EPYC), summing to 10 min.", "Gaussian-process model of a hybrid's correction to the bands, 4 runs: 2 s each on 4 vCPUs (AMD EPYC), summing to 8 s.", "HSE06+SOC single point with band energies, 3 runs (8 atoms, 16 k-points, light settings): from 4.0 min to 6.8 min (both of those: bands at 12 k-points) on 16 vCPUs (AMD EPYC), summing to 16 min.", "BoltzTraP2, band interpolation and Boltzmann transport (8 atoms, 8 bands, 259 irreducible k-points): 8 s on 4 vCPUs (AMD EPYC).", "BoltzTraP2, band interpolation and search for valleys (8 atoms, 8 bands, 259 irreducible k-points): 6 s on 4 vCPUs (AMD EPYC).", "Together these used 7.4 vCPU-hours."]}}